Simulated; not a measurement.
{"formula": "SrErCuS3", "space_group": "Cmcm", "property": "dielectric response", "method": {"name": "r²SCAN perturbation theory, at 0 K", "program": "our DFT code", "known_error": "In our tests against measurements, in r²SCAN, electronic permittivities over 5, in transition metals' compounds, were typically 16% too high (12 crystals), and static ones under 20 in those compounds were 13% off (10, mostly measured at room temperature), but no tested crystal had 4f in the core without being an oxide."}, "notes": ["Our six compounds of Cu had electronic permittivities 15 to 38% too high.", "The indices and the reflectance, at normal incidence, hold well below the gap and above the vibrations, and the polarisability is by Clausius and Mossotti's relation. A single permittivity is a mean over directions, and the single index and the reflectance follow from the mean electronic permittivity. The principal indices are listed lowest first, and the birefringence is their spread.", "Tensors have x along a and y in the plane of a and b, and a Born tensor is that of the atom at its site's listed position, with a row for each direction of the field. An element's sites are numbered in the structure's order.", "The listed frequencies are harmonic, at Γ and transverse, with each degenerate set given once. Stability away from Γ wasn't calculated.", "The remaining notes are on the crystal's structure and ground state.", "Er is calculated as trivalent, with its 4f electrons held in the core, so their moment and levels are left out. Its PAW file is pslibrary's, regenerated with an added f projector that was set by agreement with VASP.", "r²SCAN puts Cu's and Ag's filled d levels too high, so such a compound's gap is typically 0.6 to 1.1 eV too narrow, and can close."], "caution": "Some of these results are doubtful; see the notes after them.", "structure": {"cell": {"a": 3.91, "b": 12.998, "c": 10.105}, "sites": [["Sr", "4c", 0, 0.2517, 0.25], ["Er", "4a", 0, 0, 0], ["Cu", "4c", 0, 0.5277, 0.25], ["S", "4c", 0, 0.9249, 0.25], ["S", "8f", 0, 0.3646, 0.5675]], "relaxed_in": "r²SCAN", "starting_structure": "a measured one from the Crystallography Open Database"}, "values": {"static_permittivity": 14.5, "electronic_permittivity": 6.0, "ionic_permittivity": 8.48, "refractive_index": 2.45, "principal_refractive_indices": [2.333, 2.502, 2.507], "birefringence": 0.174, "reflectance_below_the_gap": 0.176, "electronic_polarisability_Å3_per_formula_unit": 19.2, "static_permittivity_tensor": [[14.1, 0, 0], [0, 11.6, 0], [0, 0, 17.6]], "electronic_permittivity_tensor": [[6.29, 0, 0], [0, 5.44, 0], [0, 0, 6.26]], "born_charges_e": [{"site": "Sr", "mean": 2.78, "tensor": [[2.54, 0, 0], [0, 3.38, 0], [0, 0, 2.42]]}, {"site": "Er", "mean": 3.73, "tensor": [[4.35, 0, 0], [0, 2.34, 0.28], [0, 0.39, 4.51]]}, {"site": "Cu", "mean": 0.3, "tensor": [[0.36, 0, 0], [0, 0.34, 0], [0, 0, 0.22]]}, {"site": "S1", "mean": -2.24, "tensor": [[-1.96, 0, 0], [0, -1.82, 0], [0, 0, -2.94]]}, {"site": "S2", "mean": -2.29, "tensor": [[-2.65, 0, 0], [0, -2.12, 0.28], [0, 0.42, -2.11]]}], "infrared_active_frequencies_cm-1": [55, 85, 102, 104, 107, 114, 131, 137, 193, 202, 238, 238, 246, 271, 275, 281], "permittivity_that_each_adds": [0.81, 0.11, 0.67, 0.02, 0.17, 0.47, 0.0, 1.01, 2.43, 1.59, 0.87, 0.17, 0.06, 0.01, 0.07, 0.0], "other_optical_frequencies_cm-1": [66, 74, 80, 80, 103, 114, 127, 190, 219, 221, 235, 239, 244, 270, 278, 302, 309], "highest_polar_longitudinal_frequency_cm-1": 303}, "ground_state": {"method": "r²SCAN", "program": "our DFT code", "energy_above_hull_meV_per_atom": 0, "magnetic_order_without_4f_moments": "none"}, "notes_on_the_results": {"notes": ["The k-mesh may be coarse for the vibrations. It wasn't refined further, since a small error in their forces would change the static permittivity by under 4%.", "Of the 8.48 that the ions add to the mean permittivity, 2.43 comes from the vibration at 193 cm⁻¹ (kinetic energy 78% S and 13% Er), 1.59 from that at 202 cm⁻¹ (74% S, 14% Er and 11% Cu) and 1.01 from that at 137 cm⁻¹ (77% Sr and 14% Er). The lowest vibration that adds 0.1 or more is at 55 cm⁻¹ (43% Er, 42% Sr and 11% S), and adds 0.81. The polar vibrations' mean frequency, weighted by what each adds and taken over inverse squares, is 121 cm⁻¹.", "The lowest optical vibration's kinetic energy is 43% Er, 42% Sr and 11% S, and the highest one's 99% S.", "The structure's symmetry forbids piezoelectricity."]}, "run_times": {"this_property": ["Our DFT code, r²SCAN DFPT Γ-point phonons, permittivity and Born charges with their ground state (12 atoms, 81 k-points, 160-point k-mesh for the field's response in a reduced basis, 336-point k-mesh for the sum of the electric susceptibility): 8.8 min on 16 vCPUs (Intel Xeon)."]}}